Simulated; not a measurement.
{"film": "amorphous InGaZnO₄ of low density (5.24 g/cm³)", "defect": "one added O", "series": "Added O atoms in amorphous InGaZnO₄ of low density (5.24 g/cm³), from site to site", "method": "Plane-wave PAW DFT in our DFT code, at the one k-point (¼, ¼, ¼) and at the film's own fixed lattice. r²SCAN found the structures, with the middle of a smooth cutoff at 330 eV in the searches and then at 540 eV. HSE06, DD-PBE0 and HISS are single points at those structures, at 510 eV. DD-PBE0 has 1/ε∞ = 0.307 of exact exchange, by the film's calculated ε∞, and HISS is a double range-separated hybrid. An even number of electrons was relaxed without spin, and then tested for a lower magnetic state in r²SCAN, but in the hybrids only at a peroxide's saddles with a narrow gap. \"HSE06, relaxed\" is no single point, but has each structure converged again in HSE06. At each charge DFT relaxed starting structures about the site. Where a first round of those gave a form of the wanted sort, with an even number of electrons, a learned potential proposed more. The lowest form of that sort was taken, which needn't be the lowest in the cell. Where hops were searched, it then settled, step by step, into any lower minimum that it reaches with its charge kept, either over less than 0.2 eV or, if that minimum is no hop away, by a way no higher than its lowest hop. The film wasn't annealed about it. At −2 the added O is an oxide ion like the rest, and is taken to be the one that is left over when all O are matched to the perfect film's sites by the least movement. At 0 two O are bonded, as a peroxide. The first starts lay within about 3.5 Å of the chosen O, and were followed wherever they relaxed to. The charge −1, which has one hole within 4.2 Å of the added O, was searched from their forms. A single hole counts as trapped if two atoms have at least 0.45 of its spin in r²SCAN, by Hirshfeld's moments. r²SCAN tends to spread a hole, and to distort the film too little about it. It may find none where a hybrid would, and the hybrids' single points may bind one too weakly. That, or a missed form, would make the correlation energy U too low. So a hole was also relaxed in HSE06 directly, with the metals pushed back from one O near the defect, and the spin set there. It began from r²SCAN's lowest minimum, or from the form with no hole, and r²SCAN's starts may include its result. In \"HSE06, relaxed\", levels and comparisons between sites take the lower of the two forms, unless that hole went over 4.2 Å away. Where it's over 0.1 eV the lower, those comparisons leave out the other methods' values that involve this charge, as a film's means always do. They leave out those values in every method where HSE06's hole didn't stay at the defect, and r²SCAN's lies over 0.2 eV above one that spread or went elsewhere. A formation energy has the Fermi level at the same method's conduction edge, counts O from ½O₂ at rest, and has Kumagai and Oba's correction for a charge's images. A level (q/q′) is the Fermi level at which those charges' lowest forms tie. Unless they say otherwise, levels are counted from the same method's conduction edge in the perfect cell, with its atoms at rest, so a positive one is in the band. The valence edge is that cell's highest filled level, and a level under it means that the holes would rather be in the band. Two charges' forms may lie at different places, and what is calculated from both then includes the energy of that move. The edges are from a 2×2×2 mesh through Γ. Electrons that spread over more than a quarter of the atoms are the band's, and give no value. Atoms' charges and spins, lengths and harmonic wavenumbers are r²SCAN's, the last with all but the defect's own atoms held. A free energy adds the ideal gases, those atoms' modes and an O₂'s spin states, less the chosen O's three modes for each O of the film that those atoms include or replace, and no other change in the film's vibrations or edges. To see whether the glass itself had relaxed, each of r²SCAN's forms was undone and relaxed, which can miss a gain. A form one hop away wasn't, and may include one. It's the end of a hop that was recorded, and others may end lower. In, Ga and Zn count as bonded to O, F or N within 2.65, 2.35 and 2.5 Å, and to Cl within 0.35 more. Two anions are bonded within 2.1 Å, or 2.3 with Cl. A metal's count of O leaves out an added O₂. Its bond to O is broken or made if it passes that length by 0.15 Å on both sides. Coordinates are in Å from the middle of the defect's anions, or from the O that has most of a lone hole, as are a form's distances to the chosen site and to other forms. The film's change leaves out any atom that is added or taken out, with its bonds.", "film's_making": "The film is modelled by 8 cubic, periodic and stoichiometric cells of 168 atoms, with no surface and no hydrogen of their own. A learned potential cooled each from a melt, at 10 K/ps from 1,900 to 700 K, in a swollen box that it then released, which left it less dense, with wider voids. r²SCAN relaxed the cells to zero pressure, though a cube keeps a shear stress of about 1 GPa, and aged them: it put a vacancy (neutral, and +2) or a proton at each O, or a hydride beside each metal atom, relaxed, undid that and relaxed again, and kept any form that was over 0.04 eV lower with no O–O or metal–metal bond. A wider search can still find lower ones. A sputtered or ALD film isn't made so, and its structure may differ.", "known_errors": "At 30 sites of ten such defects in three compositions, r²SCAN's search was repeated with up to twice the starts and other random shakes. Of their 55 forms, 51 kept their energy within 0.05 eV. The other four differed by 0.3 to 0.5 eV (20 to 35% of r²SCAN's mean gap), two each way, so a search can miss a lower form. In cells four times as large, relaxed again in r²SCAN at the lower cutoff and with no new search, 55 formation energies moved by 0.13 eV, and 39 levels by 0.12 (root mean squares; both about 9% of that gap). Those of charged added O, of two holes and of two trapped electrons moved by up to 0.5. At the same structures, 16 r²SCAN levels differed in VASP by 0.04 eV, and 47 formation energies by 0.08 (root mean squares; 3 and 6% of that gap). From each method's conduction edge, 27 two-electron levels of added O, and of N, F or Cl in an O's place, lay on average 0.60 eV higher in r²SCAN than in the RPA with G₀W₀'s edge, and 0.42 higher in HSE06 (20 and 14% of G₀W₀'s gap). DD-PBE0's and HISS's differed from the RPA's by 2 and 4% of it (root mean squares).", "lab_check": "No energy or level of this defect in an amorphous film was compared with a measurement, so those and their trends with composition are unchecked. We found no sound measured energy of a peroxide of In, Ga or Zn. In crystals, the enthalpies of making Li₂O₂, SrO₂ and BaO₂ from their metals' oxides and O₂ were compared with measured ones, at 298 K and with r²SCAN's harmonic modes. HSE06's were too high by 0.29 eV for each added O (a root mean square; 49% of their size), which misses our bar of 0.2 eV, DD-PBE0's by 49%, HISS's by 41% and r²SCAN's by 27%. HSE06's changes between metals were off by 17% of the measured changes, within our bar of 50%. HSE06's gap of amorphous InGaZnO₄ is 21% under measured ones, and DD-PBE0's and HISS's are 8 to 9% over.", "cell": {"atoms": "In24 Ga24 Zn24 O96", "side_Å": 13.43, "film's_density_g/cm³": 5.24}, "site": "cell 7, site 77, an O that was chosen at random, apart from its cell's others", "cell's_gap_eV": {"r²SCAN": 1.35, "HSE06": 2.48, "DD-PBE0": 3.72, "HISS": 3.36, "HSE06, relaxed": 2.5}, "calculated_static_permittivity_in_the_correction": 10.0, "charges": [{"charge": "0", "starting_structures": "42", "it_is": "a peroxide ion", "bonds": ["O–O at 1.533 Å"], "its_anions": [{"atom": "O", "its_metals_(and_how_many_O_each_has)": "In at 2.14 Å (4 O), In at 2.15 Å (5 O)", "Bader_charge_e": -0.75}, {"atom": "O", "its_metals_(and_how_many_O_each_has)": "Zn at 2.04 Å (4 O), In at 2.28 Å (5 O)", "Bader_charge_e": -0.71}], "from_the_chosen_site_Å": 3.65, "film's_change": {"furthest_move": "O by 0.63 Å", "move_over_0.5_Å": "1 O", "bonds_broken": "1 Zn–O"}, "atoms_within_3.5_Å_xyz": "O -0.08 -0.20 0.74; O 0.08 0.20 -0.74; In -1.14 1.66 0.52; Zn 1.46 -1.17 -1.35; In 1.92 -0.36 1.49; O 3.01 -0.26 -0.27; O 0.79 -2.90 -0.81; O -0.01 3.24 0.10; O -3.08 1.19 0.10", "its_own_atoms'_wavenumbers_cm⁻¹": [818, 461, 381, 276, 185, 145], "formation_energy_eV": {"r²SCAN": 0.75, "HSE06": 0.97, "DD-PBE0": 0.97, "HISS": 0.96, "HSE06, relaxed": 0.94}, "to_add_for_a_free_energy_eV": {"against": "0.2 bar of O₂"}}, {"charge": "−1", "starting_structures": "9, of which 8 spread the hole over many atoms", "its_anions": [{"atom": "O", "its_metals_(and_how_many_O_each_has)": "Zn at 2.02 Å (5 O), In at 2.27 Å (6 O), In at 2.27 Å (5 O)", "Bader_charge_e": -1.07, "spin": 0.43}], "atoms_with_at_least_0.1_of_the_hole's_spin": [{"atom": "O", "its_metals_(and_how_many_O_each_has)": "Zn at 2.02 Å (5 O), In at 2.27 Å (6 O), In at 2.27 Å (5 O)", "Bader_charge_e": -1.07, "spin": 0.43, "is_the_defect's_own_atom": true}, {"atom": "O", "its_metals_(and_how_many_O_each_has)": "Zn at 1.93 Å (5 O), In at 2.06 Å (5 O), In at 2.25 Å (6 O)", "Bader_charge_e": -1.04, "spin": 0.4, "from_the_first_Å": 2.52, "is_the_defect's_own_atom": false}], "from_the_chosen_site_Å": 4.75, "film's_change": {"furthest_move": "O by 1.25 Å", "move_over_0.5_Å": "1 O and 1 Zn", "bonds_broken": "1 Zn–O", "bonds_made": "1 In–O"}, "atoms_within_3.5_Å_xyz": "O 0.00 0.00 0.00; Zn -0.43 1.78 -0.85; In 2.22 0.41 0.29; In -1.76 0.25 1.42; O -1.00 2.11 0.96; O 2.13 -1.74 0.71; O 1.46 2.43 -0.22; Zn 0.90 -2.69 -0.50; O -0.32 1.03 -2.69; O -1.26 -1.58 2.17; In 0.77 -1.85 2.31; O 1.78 1.07 2.27; Zn 1.06 -0.34 -2.90; O 0.56 -2.15 -2.26; O 2.75 0.41 -2.00", "formation_energy_eV": {"r²SCAN": -0.04, "HSE06": 0.25, "DD-PBE0": -0.25, "HISS": -0.1, "HSE06, relaxed": 0.18}, "of_which_the_images'_correction_in_r²SCAN_eV": 0.12, "the_hole_as_it_relaxed_in_HSE06_directly,_with_that_method's_lengths_and_spins": {"its_anions": [{"atom": "O", "its_metals_(and_how_many_O_each_has)": "Zn at 2.06 Å (4 O), In at 2.27 Å (6 O)", "spin": 0.75}], "atoms_with_at_least_0.1_of_the_hole's_spin": [{"atom": "O", "its_metals_(and_how_many_O_each_has)": "Zn at 2.06 Å (4 O), In at 2.27 Å (6 O)", "spin": 0.75, "is_the_defect's_own_atom": true}, {"atom": "O", "its_metals_(and_how_many_O_each_has)": "Ga at 1.83 Å (4 O), Zn at 1.92 Å (4 O), Zn at 1.99 Å (4 O)", "spin": 0.21, "from_the_first_Å": 2.46, "is_the_defect's_own_atom": false}], "from_the_chosen_site_Å": 5.38, "from_the_other_charges'_forms_Å": {"0": 2.1, "−2": 0.3}, "film's_change": {"furthest_move": "O by 1.30 Å", "move_over_0.5_Å": "3 O and 2 Zn", "bonds_broken": "1 In–O and 3 Zn–O", "bonds_made": "2 In–O and 1 Zn–O"}, "formation_energy_eV": {"HSE06, relaxed": 0.11}}}, {"charge": "−2", "starting_structures": "48", "it_is": "an oxide ion", "its_anions": [{"atom": "O", "its_metals_(and_how_many_O_each_has)": "Zn at 2.03 Å (4 O), Zn at 2.04 Å (4 O), In at 2.24 Å (5 O), In at 2.37 Å (6 O)", "Bader_charge_e": -1.3}], "from_the_chosen_site_Å": 5.32, "film's_change": {"furthest_move": "O by 1.27 Å", "move_over_0.5_Å": "3 O and 4 Zn", "bonds_broken": "1 In–O and 3 Zn–O", "bonds_made": "2 In–O and 1 Zn–O"}, "atoms_within_3.5_Å_xyz": "O 0.00 0.00 0.00; Zn -1.50 -1.27 -0.51; Zn 1.73 -1.06 0.26; In -0.21 1.11 1.94; In -0.33 1.13 -2.06; O -2.35 0.37 -1.42; O 2.30 -1.05 -1.60; O -2.24 1.11 1.67; O -0.32 -2.76 -1.16; O -1.21 2.70 -0.74; Ga -2.60 1.63 -0.05; O 0.51 -0.46 3.02; Ga 0.87 -1.94 -2.32; O 1.52 2.15 -1.78; O -0.21 -0.72 -3.13; Zn 1.31 3.06 -0.07; O 0.97 2.73 1.74; O 3.20 -0.11 1.24; O 1.57 -2.90 0.96", "its_own_atoms'_wavenumbers_cm⁻¹": [423, 409, 323], "formation_energy_eV": {"r²SCAN": -1.28, "HSE06": -1.42, "DD-PBE0": -2.5, "HISS": -2.3, "HSE06, relaxed": -1.53}, "of_which_the_images'_correction_in_r²SCAN_eV": 0.49, "to_add_for_a_free_energy_eV": {"against": "0.2 bar of O₂"}}], "between_the_charges'_forms_in_r²SCAN_Å": {"0 and −1": 1.8, "0 and −2": 2.0, "−1 and −2": 2.3}, "levels_from_the_conduction_edge_eV": {"(0/−2)": {"r²SCAN": -1.01, "HSE06": -1.19, "DD-PBE0": -1.74, "HISS": -1.63, "HSE06, relaxed": -1.24}, "(0/−1)": {"r²SCAN": -0.79, "HSE06": -0.71, "DD-PBE0": -1.22, "HISS": -1.05, "HSE06, relaxed": -0.84}, "(−1/−2)": {"r²SCAN": -1.24, "HSE06": -1.67, "DD-PBE0": -2.25, "HISS": -2.21, "HSE06, relaxed": -1.64}}, "those_levels_over_the_valence_edge_eV": {"(0/−2)": {"r²SCAN": 0.33, "HSE06": 1.28, "DD-PBE0": 1.99, "HISS": 1.72, "HSE06, relaxed": 1.26}, "(0/−1)": {"r²SCAN": 0.56, "HSE06": 1.76, "DD-PBE0": 2.51, "HISS": 2.3, "HSE06, relaxed": 1.66}, "(−1/−2)": {"r²SCAN": 0.11, "HSE06": 0.8, "DD-PBE0": 1.47, "HISS": 1.15, "HSE06, relaxed": 0.85}}, "correlation_energy_U,_the_second_electron's_level_less_the_first's_eV": {"r²SCAN": -0.45, "HSE06": -0.96, "DD-PBE0": -1.04, "HISS": -1.15, "HSE06, relaxed": -0.81}, "stablest_of_these_charges_at_the_conduction_edge,_before_any_hop": {"r²SCAN": "−2", "HSE06": "−2", "DD-PBE0": "−2", "HISS": "−2", "HSE06, relaxed": "−2"}, "those_methods_agree_on_it": true, "notes": ["At charge −2, the film doesn't go back once the defect is undone, but in r²SCAN stays 0.18 eV over where it began."], "note_on_the_runs": "A run of rough relaxations has up to four, with the time of all and the steps of the longest.", "run_times": ["rough r²SCAN relaxations of a search, in our DFT code, 37 runs (168 to 169 atoms): 102 to 1,462 s each on 4 vCPUs (AMD EPYC, Intel Xeon).", "relaxations with a learned potential, and not DFT, 2 runs (169 atoms): 5 to 7 s each on one shared H100.", "r²SCAN relaxation and single point, in our DFT code, 4 runs (168 to 169 atoms): 197 to 595 s each on 8 vCPUs (AMD EPYC, Intel Xeon).", "single points in HSE06, DD-PBE0, HISS, with the search for lower states, in our DFT code, 3 runs (169 atoms): 41 to 136 s each on one H100.", "HSE06 relaxation and single point, in our DFT code, 4 runs (169 atoms): 24 to 79 s each on one H100.", "r²SCAN force constants by finite differences, in our DFT code, 3 runs (168 to 169 atoms): 256 to 627 s each on 8 vCPUs (AMD EPYC).", "the molecule O₂ in each method, in our DFT code (2 atoms): 46 s on one H200.", "rough r²SCAN relaxations of a search, in our DFT code (168 atoms): 51 s on 8 vCPUs (AMD EPYC).", "r²SCAN relaxation and single point, in our DFT code (168 atoms): 15 s on one H200.", "single points in HSE06, DD-PBE0, HISS, with the search for lower states, in our DFT code (168 atoms): 51 s on one H200.", "HSE06 relaxation and single point, in our DFT code (168 atoms): 26 s on one H200.", "single points in r²SCAN, HSE06, DD-PBE0, HISS, with the search for lower states, in our DFT code (168 atoms): 134 s on one H200.", "single points in HSE06, with the search for lower states, in our DFT code (168 atoms): 38 s on one H200."]}